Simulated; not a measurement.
{"formula": "La2MgZnSe5", "space_group": "Cmc2_1", "property": "spin–orbit splittings at the band edges", "method": {"name": "r²SCAN with spin–orbit coupling", "program": "dft", "known_error": "In our tests on 11 semiconductors with no atom heavier than tellurium, r²SCAN's split-off energies were typically 5% under the measured ones (in Carrier and Wei, arXiv:cond-mat/0403409), while its gaps are usually too narrow, and its spin splittings have had only one test against measurement (Sakano et al., arXiv:1205.3005)."}, "notes": ["The bands, and so the gap, were made self-consistent with spin–orbit coupling, with no atom moved.", "Coordinates of k are in the reciprocal axes of the conventional cell.", "The remaining notes are on the crystal's structure and ground state.", "The gap in r²SCAN is typically 20 to 30% too narrow, by our tests."], "caution": "Some of these results are doubtful; see the notes after them.", "structure": {"cell": {"a": 4.119, "b": 17.619, "c": 12.137}, "sites": [["La", "4a", 0, 0.1149, 0], ["La", "4a", 0, 0.1319, 0.3837], ["Mg", "4a", 0, 0.2036, 0.6749], ["Zn", "4a", 0, 0.4423, 0.2339], ["Se", "4a", 0, 0.0483, 0.63], ["Se", "4a", 0, 0.2882, 0.0246], ["Se", "4a", 0, 0.3115, 0.33], ["Se", "4a", 0, 0.3544, 0.6871], ["Se", "4a", 0, 0.4969, 0.9118]], "relaxed_in": "r²SCAN", "starting_structure": "a calculated one from the Alexandria database"}, "values": {"r²SCAN_gap_without_the_coupling_eV": 1.37, "r²SCAN_gap_with_the_coupling_eV": 1.29, "valence_top_at": "Γ", "conduction_bottom_at": "zone-boundary point k = (0, 1, 0)", "valence_spin_splitting_meV": 0, "valence_spin_splitting_coefficient_α_eV_Å": "under 0.05", "conduction_spin_splitting_meV": 0, "conduction_spin_splitting_coefficient_α_eV_Å": "under 0.05"}, "ground_state": {"method": "r²SCAN", "program": "dft", "energy_above_hull_meV_per_atom": 17, "magnetic_order": "none"}, "notes_on_the_results": {"notes": ["Without the coupling, the valence edge at Γ has three levels within 320 meV. With it, the second pair of levels there lies 163 meV lower than the first, and the third 539 meV lower. The closest fit to one threefold level has a split-off energy of 388 meV. That doesn't count as a value, since levels so far apart may be unrelated, and fit by chance.", "Without the coupling, the conduction edge isn't a threefold level that lies clear of the other bands, so it gets no split-off energy.", "Spins at the valence edge: the band's two branches lie within 1 meV of each other. Near Γ they have no splitting that is linear in k, or one with a coefficient under 0.05 eV Å. The fit gives about 0.012, which is too small to be resolved here.", "Spins at the conduction edge: the band's two branches lie within 1 meV of each other. Near the zone-boundary point k = (0, 1, 0) they have no splitting that is linear in k, or one with a coefficient under 0.05 eV Å. The fit gives about 0.031, which is too small to be resolved here."]}, "run_times": {"this_property": ["r²SCAN+SOC single point with band energies (18 atoms, 24 k-points, with a search for the band edges over many further k-points): 2.3 min on 16 vCPUs (AMD EPYC)."]}}